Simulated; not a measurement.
{"formula": "Rb3IO5", "space_group": "Cmcm", "property": "Seebeck coefficient against doping and temperature", "of": {"carriers": "holes"}, "method": {"name": "Boltzmann equation at a constant relaxation time, on HSE06's bands with spin–orbit coupling, as our own script fitted them to its levels and r²SCAN's", "program": "The DFT code and BoltzTraP2 26.3.1", "known_error": "In our only tests with gaps over 1 eV in r²SCAN, on three oxides and TiCoSb, whose gaps reach 2.2 eV, it fell short of all 14 measured coefficients, typically by a third. Our checks add no k-points between the lines that a note describes, so a value can occasionally be off by several times what they show, above all where many bands cross near an edge, as in a supercell."}, "notes": ["Each mass is that of one parabolic band with as many holes and the same conductivity or Seebeck coefficient.", "The values without an axis are for grains of all orientations side by side.", "While one sign of carrier conducts, the coefficient depends on how the relaxation time changes with energy, and not on its length. The second set of values has scattering in proportion to the density of states, which in doped crystals missed measurements by more, nearly always falling short, and sometimes had the wrong sign.", "Doping only moves the Fermi level in the static crystal's bands, which is crude at 10²¹ per cm³. Phonon drag and polarons are left out, and whether the crystal can be so doped or so heated isn't calculated.", "The remaining notes are on the crystal's structure and ground state.", "The gap in r²SCAN is typically 20 to 30% too narrow, by our tests."], "caution": "Some of these results are doubtful; see the notes after them.", "values": {"net_doping_per_cm3": [1e+18, 1e+19, 1e+20, 1e+21], "seebeck_coefficient_microvolt_per_K": {"300 K": [765, 566, 369, 178], "600 K": [820, 621, 423, 224], "900 K": [840, 642, 443, 243]}, "seebeck_coefficient_with_scattering_by_density_of_states_microvolt_per_K": {"300 K": [719, 520, 324, 145], "600 K": [809, 610, 412, 218], "900 K": [838, 639, 441, 242]}, "seebeck_coefficient_by_axis_microvolt_per_K": {"a": {"300 K": [750, 551, 353, 160], "600 K": [831, 632, 434, 240], "900 K": [863, 664, 466, 268]}, "b": {"300 K": [748, 549, 352, 161], "600 K": [832, 634, 436, 242], "900 K": [866, 668, 470, 272]}, "c": {"300 K": [774, 576, 378, 187], "600 K": [813, 614, 416, 214], "900 K": [825, 627, 428, 226]}}, "conductivity_over_relaxation_time_1e18_per_ohm_m_s": {"300 K": [0.002, 0.02, 0.2, 1.7], "600 K": [0.0013, 0.013, 0.12, 1.2], "900 K": [0.00094, 0.0094, 0.093, 0.89]}, "conductivity_over_relaxation_time_by_axis_1e18_per_ohm_m_s": {"a": {"300 K": [0.0012, 0.012, 0.12, 0.98], "600 K": [0.00073, 0.0073, 0.073, 0.68], "900 K": [0.0006, 0.006, 0.059, 0.57]}, "b": {"300 K": [0.001, 0.01, 0.098, 0.81], "600 K": [0.00061, 0.0061, 0.061, 0.56], "900 K": [0.0005, 0.005, 0.05, 0.48]}, "c": {"300 K": [0.0038, 0.038, 0.37, 3.4], "600 K": [0.0024, 0.024, 0.24, 2.3], "900 K": [0.0017, 0.017, 0.17, 1.6]}}, "fermi_level_below_the_valence_band_top_eV": {"300 K": [-0.18, -0.12, -0.06, 0.01], "600 K": [-0.41, -0.29, -0.17, -0.04], "900 K": [-0.65, -0.47, -0.29, -0.1]}, "conductivity_mass_in_electron_masses": {"300 K": [14, 14, 14, 16], "600 K": [22, 22, 23, 24], "900 K": [30, 30, 30, 32]}, "seebeck_mass_in_electron_masses": {"300 K": [8.2, 8.2, 8.2, 7.9], "600 K": [6.2, 6.2, 6.2, 5.9], "900 K": [4.9, 4.9, 4.9, 4.6]}, "highest_power_factor_over_relaxation_time_1e10_W_per_m_K2_s": {"300 K": 5.4, "600 K": 5.8, "900 K": 5.2}, "doping_at_that_power_factor_per_cm3": {"300 K": 1e+21, "600 K": 1e+21, "900 K": 1e+21}, "seebeck_coefficient_at_that_power_factor_microvolt_per_K": {"300 K": 181, "600 K": 224, "900 K": 243}, "gap_of_these_bands_eV": 3.91}, "structure": {"cell": {"a": 9.315, "b": 8.506, "c": 8.828}, "sites": [["Rb", "4c", 0, 0.197, 0.25], ["Rb", "8e", 0.2679, 0, 0], ["I", "4c", 0, 0.7369, 0.25], ["O", "4c", 0, 0.5216, 0.25], ["O", "8f", 0, 0.1639, 0.566], ["O", "8g", 0.1999, 0.741, 0.25]], "relaxed_in": "r²SCAN", "starting_structure": "a calculated one from the Materials Cloud three-dimensional crystals database, as copied in the data set Massive Atomic Diversity"}, "ground_state": {"method": "r²SCAN", "program": "dft", "energy_above_hull_meV_per_atom": 0, "magnetic_order": "none"}, "notes_on_the_results": {"notes": ["The holes are so heavy that they may hop rather than move in bands, which the calculation assumes.", "The bands are r²SCAN's, corrected by a fit to HSE06's own levels at 37 k-points. Near the edges the fit misses a point that is left out of it by about 2 meV, on average.", "The bands have a gap of 3.91 eV, against a gap of 2.71 eV in r²SCAN with spin–orbit coupling.", "Within 0.3 eV of their top, the valence bands have maxima at Γ (one valley), at the zone-boundary point k = (1, 0, 0.5) (one valley, 0.07 eV lower), at Γ (one valley, 0.15 eV lower) and at the zone-boundary point k = (0, 0, 0.5) (one valley, 0.20 eV lower). Here k is in the reciprocal axes of the conventional cell. Valleys with a barrier of under 15 meV between them count as one. Where two bands cross, the interpolation can make the crossing look like a valley.", "The sums count the calculated bands' states within 1.2 eV of the band edges, with BoltzTraP2's limit on the Fermi function's argument (fd._FD_XMAX) set to 60. For the second set, our script finds the mean squared velocity at each energy in bins of 0.005 meV, on up to eight randomly shifted k-meshes.", "BoltzTraP2 interpolated the bands from 240 k-points that symmetry leaves distinct, and misses further points near the edges by about 1 meV. The crystal's lattice planes lie up to 8.8 Å apart, so each k-point near a band edge was put on a line of 12 across the zone, at right angles to those planes. As a check, the sums were repeated with lines of half as many, and with a Fourier series that is smoother from one line to the next, each time with other random shifts. That changes the given tables of Seebeck coefficients and conductivities by 4% or less, with a coefficient's size taken as at least 86 μV/K and at most 500.", "The highest power factor is sought among the dopings of 10¹⁷ to 10²¹ per cm³ that give the coefficient the carriers' own sign, and leave the Fermi level within 0.5 eV of the gap. At 600 and 900 K it is still rising at one of those limits."]}, "run_times": {"this_property": ["r²SCAN+SOC single point with band energies, 5 runs (18 atoms, 32 k-points): from 12 s (bands at 8 k-points) to 42 s (bands at 53 k-points) on 16 vCPUs, summing to 1.8 min.", "Gaussian-process model of a hybrid's correction to the bands, 3 runs: 1 s each on 4 vCPUs (Intel Xeon), summing to 3 s.", "HSE06+SOC single point with band energies, 3 runs (18 atoms, 16 k-points, light settings): from 50 s (bands at 9 k-points) to 61 s (bands at 12 k-points) on 32 vCPUs (AMD EPYC), summing to 2.7 min.", "r²SCAN+SOC single point with band energies, 2 runs (18 atoms, 32 k-points, bands at 83 k-points): 41 to 79 s each on 16 vCPUs (Intel Xeon).", "BoltzTraP2, band interpolation and Boltzmann transport, 3 runs (18 atoms, 12 bands): from 9 s (162 irreducible k-points) to 13 s (240 irreducible k-points) on 4 vCPUs (AMD EPYC), summing to 34 s.", "BoltzTraP2, band interpolation and search for valleys (18 atoms, 12 bands, 80 irreducible k-points): 2 s on 4 vCPUs (AMD EPYC).", "Together these used 2.5 vCPU-hours."]}}